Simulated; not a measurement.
{"formula": "SrAgVO4", "space_group": "P2_1/m", "property": "surface energy and band edges", "of": {"face": "(0 1 0)", "termination": "O, with SrAgVO2 at 1.34 Å beneath it as cut"}, "method": {"name": "r²SCAN on a slab, with HSE06 for the band edges that are marked so", "program": "dft", "known_error": "In our tests on ten faces, ionisation energies were on average 0.4 eV off in HSE06 and 0.8 in r²SCAN, and up to 1.1 and 1.7 too low (MgO), and seven faces' affinities 0.3 and 0.4 eV off on average, and up to 0.9 and 1.2; the surface energy is untested."}, "notes": ["The band edges are the crystal's own, and leave out the face's states in the gap.", "The cut breaks 11.1 Sr–O (2.52 to 3.15 Å) and 5.5 Ag–O (2.41 Å) bonds per nm², for the two new faces together.", "The slab is bare and stoichiometric. A learned potential (PET-OMat) chose its cut and starting positions, from which r²SCAN relaxed it, with its middle held. A reconstruction may have been missed.", "The remaining notes are on the crystal's structure and ground state.", "r²SCAN puts Cu's and Ag's filled d levels too high, so such a compound's gap is typically 0.8 to 1.5 eV too narrow, and can close."], "values": {"surface_energy_J_per_m2": 0.38, "ionisation_energy_eV": 6.51, "electron_affinity_eV": 3.61, "ionisation_energy_hse06_eV": 7.3, "electron_affinity_hse06_eV": 3.27, "gap_at_face_eV": 2.78, "filled_surface_states_above_valence_top_eV": 0.13, "tensile_surface_stress_averaged_over_directions_N_per_m": 0.7, "outer_atoms_move_out_from_slab_middle_A": {"O": -0.17}}, "structure": {"cell": {"a": 5.577, "b": 5.825, "c": 7.035, "beta": 113.17}, "sites": [["Ag", "2e", 0.0953, 0.25, 0.4869], ["Sr", "2e", 0.2945, 0.25, 0.0609], ["V", "2e", 0.7223, 0.25, 0.6839], ["O", "2e", 0.4956, 0.25, 0.7967], ["O", "2e", 0.6076, 0.25, 0.4219], ["O", "4f", 0.0729, 0.5194, 0.2211]], "relaxed_in": "r²SCAN", "starting_structure": "a calculated one from the Alexandria database", "slab": {"atoms": 42, "thickness_A": 17.5, "surface_cell": {"a": 5.58, "b": 7.04, "gamma": 66.8}}}, "ground_state": {"method": "r²SCAN", "program": "dft", "energy_above_hull_meV_per_atom": 66, "magnetic_order": "none"}, "run_times": {"this_property": ["The learned potential PET-OMat, first guess at the structure, which DFT may not use (14 atoms): 15 s on 4 vCPUs (AMD EPYC).", "The learned potential PET-OMat, screening and relaxations of candidate slabs, 3 runs (at most 128 atoms): from 67 s (1 face) to 17 min (13 faces) on 16 vCPUs (AMD EPYC), summing to 22 min.", "r²SCAN relaxation in a fixed cell, 6 runs (cell with vacuum): from 15 s (28 atoms, 9 k-points, 8 steps) to 2.6 min (84 atoms, 6 k-points, 10 steps) on 16 vCPUs, summing to 5.2 min.", "r²SCAN single point, 6 runs (cell with vacuum): from 9 s (28 atoms, 12 k-points) to 37 s (84 atoms, 8 k-points) on 16 vCPUs, summing to 2.1 min.", "r²SCAN single point, 6 runs: from 8 s (14 atoms, 64 k-points) to 25 s (28 atoms, 16 k-points, cell with vacuum) on 4 vCPUs, summing to 78 s.", "r²SCAN single point with band energies, 3 runs (cell with vacuum): from 35 s (42 atoms, 12 k-points, bands at 29 k-points) to 3.9 min (84 atoms, 8 k-points, bands at 22 k-points) on 16 vCPUs, summing to 5.2 min.", "r²SCAN single point with band energies, 2 runs (14 atoms, bands at 1 k-point): 5 s (36 k-points) and 6 s (48 k-points) on 4 vCPUs (AMD EPYC).", "HSE06 single point with band energies (14 atoms, 48 k-points, bands at 2 k-points): 28 s on 16 vCPUs (Intel Xeon).", "HSE06 single point, 3 runs (cell with vacuum): from 21 s (28 atoms, 6 k-points) to 1.7 min (56 atoms, 6 k-points) on 16 vCPUs (AMD EPYC), summing to 2.6 min.", "Together these used 10 vCPU-hours.", "These runs were for 3 cuts of its faces together."]}}